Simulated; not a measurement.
{"formula": "AgAu2Zn6", "space_group": "C2/m", "property": "electric field gradients and quadrupole couplings", "method": {"name": "r²SCAN", "program": "dft", "known_error": "These runs use's own PAW data, which differ from the ground state's."}, "notes": ["The gradients are for atoms at rest. Vzz is the tensor's principal value of largest size. A coupling is the size of eQVzz/h, for the isotope's tabulated quadrupole moment Q (Stone, IAEA, INDC(NDS)-0833, 2021). A site's number counts its element's sites in the structure's order.", "Spin–orbit coupling is left out, which can move the gradients at and beside Au. In our tests it moved some heavy elements' by next to nothing, and Bi's in Bi₂Se₃ by over half."], "caution": "Some of these results are doubtful; see the notes after them.", "values": {"sites": {"Ag": {"Vzz_1e21_V_per_m2": -3.23, "asymmetry": 0.25}, "Au": {"Vzz_1e21_V_per_m2": -6.76, "asymmetry": 0.1, "Vzz_axis": "towards a neighbouring Zn", "isotope": "197Au", "quadrupole_coupling_size_MHz": 89.4, "highest_NQR_line_MHz": 44.8}, "Zn1": {"Vzz_1e21_V_per_m2": -1.47, "asymmetry": 0.27, "isotope": "67Zn", "quadrupole_coupling_size_MHz": 4.33, "highest_NQR_line_MHz": 1.28}, "Zn2": {"Vzz_1e21_V_per_m2": -1.48, "asymmetry": 0.11, "isotope": "67Zn", "quadrupole_coupling_size_MHz": 4.36, "highest_NQR_line_MHz": 1.3}, "Zn3": {"Vzz_1e21_V_per_m2": -3.58, "asymmetry": 0.28, "isotope": "67Zn", "quadrupole_coupling_size_MHz": 10.6, "highest_NQR_line_MHz": 3.12}}}, "structure": {"cell": {"a": 7.357, "b": 4.611, "c": 8.098, "beta": 96.29}, "sites": [["Ag", "2a", 0, 0, 0], ["Au", "4i", 0.3518, 0, 0.2258], ["Zn", "4i", 0.0109, 0, 0.3389], ["Zn", "4i", 0.3241, 0, 0.8867], ["Zn", "4i", 0.3261, 0, 0.5544]], "relaxed_in": "r²SCAN", "starting_structure": "a calculated one from the Alexandria database"}, "ground_state": {"method": "r²SCAN", "program": "dft", "energy_above_hull_meV_per_atom": 51, "magnetic_order": "none"}, "notes_on_the_results": {"notes": ["By Löwdin's projections in the DFT code, Au's d orbitals hold 9.77 electrons, and dxy + dx²−y² − (dxz + dyz)/2 − dz² is 0.00, with z along the axis of Vzz. These counts move charge from anions to cations, so they compare only between sites with like neighbours, and to about 0.03 electron. A positive imbalance makes Vzz more positive, but uneven p orbitals, which aren't counted, often outweigh it.", "The gradient at Au is less sure than the known error says. Those of linear gold(I) were 11 to 38% too small, and those of square-planar gold(III) up to 1.9 mm/s off, most of all where the measured one is near zero.", "At Ag, Zn1, Zn2 and Zn3, a coarser mesh of k-points may change the gradient by up to a quarter, or by 0.04 × 10²¹ V/m² where it is small."]}, "run_times": {"this_property": ["r²SCAN single point with electric field gradients (9 atoms, 2,904 k-points): 34 s on 16 vCPUs (Intel Xeon).", "r²SCAN single point with electric field gradients on a coarser k-mesh as a check (9 atoms, 1,296 k-points): 1.8 min on 4 vCPUs (Intel Xeon).", "r²SCAN single point (9 atoms, 720 k-points): 17 s on 16 vCPUs (AMD EPYC).", "Together these used 21 vCPU-minutes."]}}